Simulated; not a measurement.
{"step": "SiH3SiHSiH3* → SiH3SiH* + SiH3*", "face": "hexagonal MoSi₂(10-11)", "about": "Part of a network of reactions for the thermal atomic layer deposition of MoSi2 on itself. The slab was cut from the crystal at rev-vdW-DF2's lattice (a = 4.612, c = 6.600 Å), and is 6.8 Å thick, with its lowest 45% of atoms held and Si outermost. In rev-vdW-DF2 it had the lowest surface energy, by only 0.7%, of 24 endings of 6 low-index faces that aren't polar, each in its smallest cell, at chemical potentials midway between those of the film's equilibria with its two neighbouring solids. In rev-vdW-DF2's tests of this slab with Cl, CO and an adatom, a finer k-mesh than the energies' moved an energy of adsorption by up to 0.02 eV (1.5%), a wider cell (where the site was the same) by 0.02 eV (1.3%), and more held layers by 0.03 eV (2.0%), where the percentages are of those energies' mean size. The solid MoSi2 of a cycle's reactions is the usual form, against which this one's static energy is +0.028 eV an atom in rev-vdW-DF2. The film is taken to be this form of the crystal, though it may grow in another, or be amorphous.", "method": "Plane-wave PAW DFT in our DFT code. rev-vdW-DF2 made the structures and vibrations, from starts that learned potentials proposed, and r²SCAN+rVV10, optB88-vdW and RPBE are single points on those structures. optB88-vdW is close kin to rev-vdW-DF2, so their agreement shows little, and RPBE has no dispersion, so it binds large fragments too weakly. A star marks what is adsorbed. Each fragment is alone in its cell on a clean face, where a film that grows is crowded and rough. Energies are electronic, with no zero-point energy unless they say so. The slab is Mo18Si42, with its lowest 27 atoms held, in a cell of 1.07 nm² by 25 Å, with a dipole correction. Its k-mesh is 2×2 shifted for structures and 3×3 for energies, which are extrapolated from a Gaussian smearing of 0.2 eV. Each energy had a search for lower electronic states. rev-vdW-DF2's also tested for a magnet, and the other methods have spin only where it found one. Wavenumbers are with the slab held still, so by the reduced mass the stretch of a bond to one of its atoms is too low, by up to about half where that atom is much the lighter. Reactants and products are each at their lowest found, and apart, from runs that aren't among those timed here. Atoms count as bonded within 1.22 times the sum of their covalent radii plus 0.1 Å, and hollows of different stacking aren't told apart.", "search": "The learned potential PET-MAD began 18 scans and 40 guesses with the bonds half made, and refined the lowest, which it also tried at 24 other places. Another learned potential climbed from 32 copies of the lowest tops. A second search began from a low pose of SiH3SiHSiH3* that DFT had relaxed, and DFT also tried pulling that apart. DFT tried 3 of the lowest paths, and a lower one may exist. Moves between sites and conformers are taken to be faster than the step. One calculator jumped between all these structures, which is the likely cause of any warning on its trajectory's energy.", "known_errors": ["Against 15 barriers of small molecules on Ru, Rh, Ir and NiAl, derived from measurements (three are those of functionals that match molecular beams, one of them RPBE), the mean absolute error was 0.41 eV (46% of the mean size) in rev-vdW-DF2, 0.50 (55%) in r²SCAN+rVV10, 0.35 (39%) in optB88-vdW and 0.16 (18%) in RPBE. On average rev-vdW-DF2 put the 7 from the gas 0.56 eV (77%) too low, the 5 splittings on the surface 0.29 eV (31%) too low and the 3 recombinations 0.28 eV (22%) too high. In rev-vdW-DF2, 29 differences between them of over 0.2 eV (0.87 on average) were 58% off, and 86% had the right sign. So rev-vdW-DF2 missed our pass mark (0.2 eV and 25%, with differences under 50% off and 85% right in sign). RPBE met it. Trends between faces are barely tested. No measured case had a halogen, a precursor or a large ligand, or was on Mo or a silicide.", "A random 162 steps were searched again on PET-MAD alone, about three times as hard and from another seed. In rev-vdW-DF2 its top was over 0.1 eV lower (about 14% of a typical barrier) in 24, and that much higher in 11. Only 10 of the lower ones were converged saddles that lead to the products, and those were at most 0.5 eV lower.", "As a test of the program alone, VASP made r²SCAN+rVV10 single points on the same structures for 1099 steps of smaller fragments without spin. Its barriers differed from our DFT code's by a mean 0.004 eV (0.6% of their mean size), and by at most 0.03."], "outcome": "The top is a saddle that was converged on DFT's forces, with a negative curvature along its mode. DFT relaxations from its two sides gave the structures before and after it. Those could stop at 0.05 eV/Å, so either may be a shelf and no true minimum.", "reaction_energy_eV": {"rev-vdW-DF2": -0.96, "r²SCAN+rVV10": -1.28, "optB88-vdW": -0.62, "RPBE": -0.58, "range": "0.70 eV, 81% of their mean size (0.66 eV without RPBE)", "signs": "agree"}, "in_rev-vdW-DF2": {"apart": {"SiH3SiHSiH3*": "Si to 1 Mo and 1 Si; H to 1 Mo", "SiH3*": "Si to 1 Mo and 1 Si; H to 1 Mo", "SiH3SiH*": "Si to 1 Mo and 2 Si; Si to 2 Mo and 1 Si; H to 1 Mo (×2)"}, "along_the_path": {"before": {"eV_against_the_top_on_the_structures_mesh": -0.13, "parting_Si1–Si5_Å": 2.42, "bonded": "Si to 1 Mo and 1 Si"}, "top": {"eV_against_the_top_on_the_structures_mesh": 0.0, "parting_Si1–Si5_Å": 2.72, "bonded": "Si to 1 Si; Si to 1 Mo and 1 Si"}, "after": {"eV_against_the_top_on_the_structures_mesh": -0.39, "parting_Si1–Si5_Å": 4.14, "bonded": "Si to 2 Si; Si to 1 Mo and 2 Si"}}, "at_the_top": {"bonds_to_the_slab_Å": {"Si1–Si(s)": [2.58], "Si5–Si(s)": [2.46], "Si5–Mo(s)": [2.55]}, "own_bonds_Å": {"Si1–H2": 1.5, "Si1–H3": 1.5, "Si1–H4": 1.5, "Si1–Si5": 2.72, "Si5–H6": 1.5, "Si5–Si7": 2.36, "Si7–H8": 1.49, "Si7–H9": 1.5, "Si7–H10": 1.49}, "bader_charge_e": 0.02, "bader_charges_e": {"Si1": 1.91, "Si5": 0.57, "Si7": 1.99}, "work_function_eV": {"clean": 5.07, "with_it": 4.71}, "d_band_centre_of_the_bonded_atoms_when_clean_eV": -0.1, "largest_move_of_a_slab_atom_Å": 0.29, "wavenumbers_cm-1": "86i 46 62 101 119 127 156 230 234 258 421 452 461 471 487 594 701 808 831 877 887 902 912 2090 2094 2109 2132 2146 2146 2166", "structure_Å": "Si1 0.00 0.00 2.54; H2 -1.46 -0.29 2.45; H3 0.21 0.77 3.80; H4 0.77 -1.28 2.57; Si5 1.57 1.85 1.31; H6 0.85 2.87 2.15; Si7 3.25 0.85 2.64; H8 3.42 -0.59 2.34; H9 4.51 1.58 2.26; H10 2.98 1.04 4.10; Si(s) -0.20 0.69 0.06; Mo(s) 2.09 2.12 -1.17"}}, "doubts": ["Some of these results are doubtful; see the notes after them."], "notes_on_the_results": {"doubts": ["SiH3SiH* moves an atom of the slab by 1.26 Å, so it doesn't simply lie on the face as that was cut."]}, "run_times": ["a search for a fragment's poses with the learned potential PET-MAD (70 atoms): 555 s on 16 vCPUs (AMD EPYC).", "a search for a step's saddles with the learned potential PET-MAD, 2 runs (70 atoms): 1,234 to 1,487 s each on 16 vCPUs (AMD EPYC, Intel Xeon).", "rev-vdW-DF2 search for a saddle and its ends in our DFT code, with the learned potential PET-MAD choosing the steps, 3 runs (70 atoms): 250 to 1,518 s each on 16 vCPUs (AMD EPYC, Intel Xeon).", "rev-vdW-DF2 relaxation of a slab in our DFT code (60 atoms): 35 s on 16 vCPUs (Intel Xeon).", "rev-vdW-DF2 single point on a slab in our DFT code, with a search for lower electronic states, 3 runs (60 to 70 atoms): 21 to 159 s each on 16 vCPUs (AMD EPYC, Intel Xeon).", "r²SCAN+rVV10 single point on a slab in our DFT code, with a search for lower electronic states, 2 runs (60 to 70 atoms): 94 to 240 s each on 16 vCPUs (Intel Xeon).", "optB88-vdW single point on a slab in our DFT code, with a search for lower electronic states, 2 runs (60 to 70 atoms): 38 to 40 s each on 16 vCPUs (Intel Xeon).", "RPBE single point on a slab in our DFT code, with a search for lower electronic states, 2 runs (60 to 70 atoms): 15 to 33 s each on 16 vCPUs (AMD EPYC, Intel Xeon).", "searches for saddles and their ends with a learned potential, and not DFT (70 atoms): 24 s on one shared H100.", "rev-vdW-DF2 force constants of an adsorbate by finite differences in our DFT code, 2 runs (70 atoms): 477 to 641 s each on 16 vCPUs (Intel Xeon)."]}